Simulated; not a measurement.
{"formula": "SrHfF6", "space_group": "P2_1/c", "property": "spin–orbit splittings at the band edges", "method": {"name": "r²SCAN with spin–orbit coupling", "program": "dft", "known_error": "In our tests on 11 semiconductors with no atom heavier than tellurium, r²SCAN's split-off energies were typically 5% under the measured ones (in Carrier and Wei, arXiv:cond-mat/0403409), while its gaps are usually too narrow, and its spin splittings have had only one test against measurement (Sakano et al., arXiv:1205.3005)."}, "notes": ["The bands, and so the gap, were made self-consistent with spin–orbit coupling, with no atom moved.", "The crystal has an inversion, which with time reversal keeps every level twofold, so no band's spins are split.", "Coordinates of k are in the reciprocal axes of the conventional cell.", "The remaining notes are on the crystal's structure and ground state.", "A real form can lie above another if it is made at high pressure or temperature. DFT can also misrank two forms, as r²SCAN puts rutile above anatase, and hcp Co above bcc.", "The gap of a halide in r²SCAN is typically 25 to 35% too narrow, by our tests."], "structure": {"cell": {"a": 5.983, "b": 6.031, "c": 14.378, "beta": 99.05}, "sites": [["Sr", "4e", 0.1498, 0.0975, 0.1384], ["Hf", "4e", 0.3248, 0.1363, 0.4021], ["F", "4e", 0.1031, 0.6041, 0.911], ["F", "4e", 0.1079, 0.2115, 0.7935], ["F", "4e", 0.1347, 0.1383, 0.9619], ["F", "4e", 0.405, 0.4988, 0.7836], ["F", "4e", 0.4127, 0.1067, 0.5534], ["F", "4e", 0.4281, 0.644, 0.5916]], "relaxed_in": "r²SCAN", "starting_structure": "a measured one from the Crystallography Open Database"}, "values": {"r²SCAN_gap_without_the_coupling_eV": 8.12, "r²SCAN_gap_with_the_coupling_eV": 8.12, "valence_top_at": "zone-boundary point k = (0.5, 0, 0)", "conduction_bottom_at": "Γ", "valence_spin_splitting_meV": 0, "valence_spin_splitting_coefficient_α_eV_Å": 0, "conduction_spin_splitting_meV": 0, "conduction_spin_splitting_coefficient_α_eV_Å": 0}, "ground_state": {"method": "r²SCAN", "program": "dft", "energy_above_hull_meV_per_atom": 15, "magnetic_order": "none"}, "notes_on_the_results": {"notes": ["Without the coupling, neither edge is a threefold level that lies clear of the other bands, so no split-off energy is given.", "The remaining notes are on the crystal's structure and ground state.", "The crystal lies 15 meV per atom above another structure of this formula, one from OQMD in space group Cmme."]}, "run_times": {"this_property": ["r²SCAN+SOC single point with band energies (32 atoms, 24 k-points, with a search for the band edges over many further k-points): 34 s on 16 vCPUs (AMD EPYC)."]}}